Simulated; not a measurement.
{"formula": "ScF3", "space_group": "Pm-3m", "property": "point defect", "of": {"defect": "Zr on Sc's site"}, "method": {"name": "r²SCAN supercell at one k-point, searched from several starting structures in PBEsol, corrected for its size, and set against HSE06's band edges", "program": "VASP 6.6.1, with our DFT code for the band edges and the permittivity, and pydefect 0.10.1 for the correction"}, "notes": ["Charges from +1 to −1 were calculated, in a supercell of 48 atoms whose images lie 9.9 Å apart. There, at one mean-value k-point, away from Γ, VASP relaxed ten defect structures with PBEsol, and then, with r²SCAN, the best at each charge that the defect held. A relaxation stops, often at its first step in the second functional, once it is predicted to gain under 4 meV more in the first or 8 meV in the second, and that gain is counted. One that runs out of steps may have up to 50 meV left. The size correction (after Kumagai and Oba) uses a static permittivity of 7.4.", "The remaining notes are on the crystal's structure and ground state.", "The gap of a halide in r²SCAN is typically 25 to 35% too narrow, by our tests."], "caution": "Some of these results are doubtful; see the notes after them.", "values": {"host_band_gap_eV": 8.8, "stable_charges": [1, 0], "transition_levels": [{"charges": "+1/0", "above_valence_band_eV": 7.68, "below_conduction_band_eV": 1.12}], "formation_energy_with_fermi_level_at_valence_band_top_eV": {"+1": -6.78, "0": 0.9}, "formation_energy_with_fermi_level_in_mid_gap_eV": -2.38, "growth_for_these_energies": {"favours_the_defect": "most", "chemical_potentials_from_elements_at_0_K_eV": {"Zr": 0.0, "Sc": -1.83}, "in_equilibrium_with": ["elemental Zr", "solid ScZr₃F₁₅ (structure by analogy)"]}, "unpaired_electrons": {"+1": 0, "0": 1}, "capture_of_a_carrier": {"charge_before": 0, "captures": "hole", "zero_phonon_line_eV": 7.68, "relaxation_energy_eV": 1.13, "mean_phonon_energy_meV": 81, "huang_rhys_factor": 14.0, "classical_barrier_to_nonradiative_capture_eV": 9.49, "emission_peak_if_radiative_eV": 6.55, "emission_width_at_300_K_eV": 0.74}}, "structure": {"cell": {"a": 4.03}, "sites": [["Sc", "1a", 0, 0, 0], ["F", "3d", 0.5, 0, 0]], "relaxed_in": "r²SCAN", "starting_structure": "a calculated one from the Materials Project"}, "ground_state": {"method": "r²SCAN", "program": "our DFT code", "energy_above_hull_meV_per_atom": 0, "magnetic_order": "none"}, "notes_on_the_results": {"notes": ["Aligned by the mean electrostatic potential, HSE06's valence-band top lies 1.04 eV below r²SCAN's, and its conduction-band bottom 0.73 eV above r²SCAN's, whose gap is 7.03 eV with the supercell's settings. Unless it is said below, a deep level stays put while those edges move, so its depth changes by that edge's shift.", "At a charge of +1, it has 6 F at 2.01 Å, where Sc had 6 F at 2.02 Å. At a charge of 0, with one unpaired electron and 67% of the atoms' spin on one Zr, it has 6 F at 2.06 Å, where Sc had 6 F at 2.02 Å.", "At a charge of 0 the defect can capture a hole from the valence-band top, which frees 7.68 eV. The atoms then move, by 1.0 amu^½ Å in mass-weighted distance, and give 1.13 eV to phonons, so the emission peaks at 6.55 eV. Of that relaxation, 0.70 eV is the correction for the cell's size, mostly for the ions' polarisation beyond it. The motion and its forces are only those within the cell. By the forces that set off that motion, the phonons' mean energy is 81 meV, and so the Huang–Rhys factor is 14. That makes the band 0.71 eV wide at half its height in the cold, and 0.74 eV at 300 K. The two states' parabolas cross 9.5 eV up, which is the classical barrier to capture without light. Any error in HSE06's gap passes into these energies. Stiff modes rule the phonons' mean energy, so the Huang–Rhys factor is a lower bound. The hole is taken from its band's edge, though by this method it first traps itself in this crystal, by 1.77 eV, which would lower the zero-phonon line by as much. In our tests in GaN, this method's emission peaks were 0.15 to 0.9 eV too low.", "Where Zr has a partly filled d or f shell, its levels are less sure, since r²SCAN misplaces such a shell. At a charge of −1 the extra electrons spread widely from each of the search's usual starting structures that settled in PBEsol, whose conduction band lies too low. So three distorted starting structures were relaxed again at a k-point where that band lies 0.07 eV higher. None gave a settled structure with those electrons localised in the gap. A DX centre isn't ruled out.", "F₂ is taken as no richer than at 1000 K and 1 bar, and all else is at 0 K. With the Fermi level less than 6.78 eV above the valence-band top its energy is below zero, so it would form until it had pushed the Fermi level back.", "Only the nearest neighbours are listed, so longer bonds may be left out. HSE06 often makes so wide a gap too narrow, by a few tenths of an eV or, in the widest, by over 2 eV, so levels may lie further from one edge or both than is given, and one just inside the true gap may be missed. The edges' error also passes into the formation energies of charged states, and of those with a shallow or localised carrier.", "The remaining notes are on the crystal's structure and ground state.", "The crystal's relaxation began in space group R32 with 4 atoms in the primitive cell, and ended within 0.03 Å of the higher symmetry of space group Pm-3m."], "on_the_method": {"known_error": "Twenty donors' levels were 0.15 eV from measured ones on average, but the seven deeper than 0.1 eV were 0.4 off and the worst 1.4; formation energies were 0.5 eV off for Schottky and Frenkel pairs, nearly all in halides, and a like calculation of neutral oxygen vacancies was 0.8 eV off."}}, "run_times": {"this_property": ["Our DFT code, r²SCAN single point (4 atoms, 128 k-points): 5 s on 4 vCPUs (AMD EPYC).", "Our DFT code, HSE06 single point with band energies (4 atoms, 5×5×5 k-mesh, bands at 1 k-point): 17 s on 16 vCPUs (AMD EPYC).", "Our DFT code, r²SCAN single point with band energies (4 atoms, 7×7×7 k-mesh, bands at 4 k-points): 3 s on 4 vCPUs (AMD EPYC).", "Our DFT code, r²SCAN DFPT Γ-point phonons, permittivity and Born charges with their ground state (4 atoms, 128 k-points, further k-points of its own for the field's response): 9 s on 4 vCPUs (AMD EPYC).", "pydefect, finite-size charge corrections, 12 runs: 2 to 3 s each on 4 vCPUs (AMD EPYC), summing to 30 s.", "Its runs, timed or not, include those on the perfect crystal, and any on an element, but not those behind its hull of competing phases."]}}